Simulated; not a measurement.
{"formula": "MgNi3C", "space_group": "Pm-3m", "property": "Raman spectrum", "method": {"name": "harmonic modes at Γ, from force constants by displacements in r²SCAN", "program": "The DFT code, with our own scripts for the modes and their symmetries", "known_error": "In our tests on 8 metals, half of 23 measured Raman lines were met within 2.1%, but three were 13 to 15% off."}, "notes": ["Scattering by magnons is left out.", "The k-points can move a metal's low modes far: in our tests a denser mesh raised one by half in one metal, and made a large imaginary one real in another."], "caution": "The crystal's structure or ground state is in some doubt; see the notes after the results.", "values": {"lines_allowed_by_symmetry": 0, "strongest_line_cm-1": null, "strongest_line_percent_of_area": null, "strongest_line_efficiency_1e-9_per_cm_per_sr": 0, "total_efficiency_1e-9_per_cm_per_sr": 0, "lines": [], "optical_modes_by_where_symmetry_allows_them": {"infrared": "3T1u", "neither Raman nor infrared": "T2u"}}, "structure": {"cell": {"a": 3.784}, "sites": [["Mg", "1a", 0, 0, 0], ["Ni", "3c", 0, 0.5, 0.5], ["C", "1b", 0.5, 0.5, 0.5]], "relaxed_in": "r²SCAN", "starting_structure": "a calculated one from the Materials Project"}, "ground_state": {"method": "r²SCAN", "program": "dft", "energy_above_hull_meV_per_atom": 53, "magnetic_order": "ferromagnetic", "kind_of_order_is_decided_in_this_method": false}, "notes_on_the_results": {"notes": ["There is no first-order Raman line. Weaker scattering by pairs of phonons isn't calculated.", "A separate calculation of its harmonic spectrum, by frozen waves, found no imaginary mode at its own wavevectors.", "The remaining notes are on the crystal's structure and ground state.", "The magnetic order is undecided, since the lowest states are too close to rank with confidence. DFT often gives a metal weak moments that the real one lacks, so this one's may not be real."]}, "run_times": {"this_property": ["r²SCAN finite-difference Γ-point phonons with their ground state (5 atoms, 1,458 k-points, spin-polarised): 61 s on 16 vCPUs (AMD EPYC)."]}}